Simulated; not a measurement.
{"formula": "Sr2CrWO6", "space_group": "I4/mmm", "property": "lattice thermal conductivity", "of": {"temperature_K": 300}, "method": {"name": "harmonic phonons by finite displacements in r²SCAN+U", "program": "Our DFT code for the forces and phonopy 4.13 for the interpolation, with our own scripts for the force constants and sums", "known_error": "In our tests of r²SCAN, 11 of 136 crystals with a measured structure had an imaginary mode, and in 7 crystals whose lowest mode was at 20i to 73i cm⁻¹, VASP's lay within 9 cm⁻¹ of it."}, "notes": ["The values leave out spin–orbit coupling.", "The remaining notes are on the crystal's structure and ground state.", "The gap in r²SCAN+U may be too narrow, but a U on Mo or W can also open a gap in a crystal that is really a metal.", "The magnetic orders were compared without spin–orbit coupling, which is strong on W, and can change which is lowest.", "r²SCAN+U can choose the wrong magnetic order, or give one to a crystal that really has none."], "caution": "Some of these results are doubtful; see the notes after them.", "values": {"conductivity_W_per_m_K": null}, "structure": {"cell": {"a": 5.614, "c": 7.72}, "sites": [["Sr", "4d", 0, 0.5, 0.25], ["Cr", "2a", 0, 0, 0], ["W", "2b", 0, 0, 0.5], ["O", "4e", 0, 0, 0.2539], ["O", "8h", 0.2483, 0.2483, 0]], "relaxed_in": "r²SCAN+U (U = 1 eV on Cr and 3 eV on W)", "starting_structure": "a calculated one from the Materials Project"}, "ground_state": {"method": "r²SCAN+U", "program": "our DFT code", "energy_above_hull_meV_per_atom": 18, "magnetic_order": "antiferromagnetic"}, "notes_on_the_results": {"notes": ["No conductivity was calculated, since the Boltzmann equation needs every phonon to be real.", "There are imaginary modes at 3 of the 4 wavevectors that were calculated. The lowest calculated mode is 96i cm⁻¹ at Γ. It has 100% of its kinetic energy on O, and moves the atoms mostly perpendicular to c. O moves furthest. So the crystal would distort at 0 K, unless zero-point motion prevents it. Heat can make such a structure stable, which harmonic phonons can't show.", "The remaining notes are on the crystal's structure and ground state.", "The lowest calculated mixture of competing phases rests on the fitted energy of W, with which that metal's compounds are usually off by 0.1 eV for each of its atoms, and seldom by over 0.3. Alloys and other metal-rich compounds of W are left out in r²SCAN+U, and one of them might lower the mixture."]}, "run_times": {"this_property": ["Our DFT code, r²SCAN+U single point, 30 runs (spin-polarised): from 14 s (20 atoms, 256 k-points) to 2.2 min (40 atoms, 128 k-points) on 16 vCPUs (AMD EPYC), summing to 43 min.", "Our DFT code, PBEsol+U single point, 5 runs (20 atoms, spin-polarised): from 8 s (36 k-points) to 20 s (150 k-points) on 4 vCPUs (AMD EPYC), summing to 59 s.", "Our DFT code, PBEsol+U search for the lowest filling of the orbitals, 2 runs (20 atoms, 18 k-points, spin-polarised, light settings): 6 to 43 s each on 4 vCPUs (AMD EPYC).", "Our DFT code, PBEsol+U relaxation (20 atoms, 36 k-points, spin-polarised, 7 steps): 24 s on 4 vCPUs (AMD EPYC).", "Our DFT code, PBEsol+U single point with band energies, 2 runs (20 atoms, 150 k-points, spin-polarised): 11 s (bands at 23 k-points) and 14 s (bands at 46 k-points) on 16 vCPUs (AMD EPYC).", "Our DFT code, PBEsol+U DFPT permittivity and Born charges with their ground state (20 atoms, 96 k-points, further k-points of its own for the field's response, spin-polarised): 43 s on 16 vCPUs (AMD EPYC).", "phonopy, phonon spectrum and thermal properties from given force constants (10 atoms): 4 s on 4 vCPUs (AMD EPYC).", "phonopy, phonon density of states from given force constants (10 atoms): 3 s on 4 vCPUs (AMD EPYC).", "Together these used 12 vCPU-hours."]}}